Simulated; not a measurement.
{"formula": "La2Pt3InSn4", "space_group": "P-4m2", "property": "relaxed structure and formation energy", "method": {"name": "r²SCAN", "program": "our DFT code", "known_error": "On alloys and other crystals with few anions or none in our tests, it missed measured formation enthalpies by 0.05 eV per atom and volumes by 1.5% on average. Its competing phases and elements may have used any of our builds. Put on one zero, their energies agreed within 0.13 meV per atom in nine of ten, but about one magnetic run in fifty ended in another state."}, "notes": ["A learned potential took the relaxation's first steps, and DFT finished it. No distortion of lower symmetry was looked for, except any that an order of spins or orbitals brings, so the crystal may be unstable against one.", "The values with spin–orbit coupling rest on a further run, with no atom moved. All the others leave it out. In our tests on six compounds, our DFT code and VASP differed by 0.01 eV per atom on average in the coupling's effect on the formation energy.", "The hull is built from a list of measured and predicted phases of these elements, in the same method. Most of those were relaxed by a learned potential and then loosely by DFT, which in a few left the potential's cell as it was.", "In our tests the cohesive energies of 22 transition metals missed by 0.4 eV per atom on average, and a compound carries its elements' errors in proportion.", "The states at the Fermi level are averaged over about 0.1 eV.", "A label such as Pt1 counts that element's sites, in the structure's order.", "Our list of phases has no other structure of this formula, so none was compared.", "r²SCAN puts grey tin, the reference for Sn, about 0.1 eV per atom too far below white tin, the metal (against the real difference in Mehl et al., arXiv:2010.07168). So a metal's formation energy can be about 0.1 eV too high for each Sn atom, as our fit to measured intermetallics also finds, with a wide scatter. That changes its energy above the hull only where elemental Sn is a competing phase."], "structure": {"cell": {"a": 4.564, "c": 11.299}, "sites": [["La", "2g", 0, 0.5, 0.2564], ["Pt", "1a", 0, 0, 0], ["Pt", "2g", 0, 0.5, 0.6245], ["In", "1b", 0.5, 0.5, 0], ["Sn", "1c", 0.5, 0.5, 0.5], ["Sn", "1d", 0, 0, 0.5], ["Sn", "2g", 0, 0.5, 0.8547]], "relaxed_in": "r²SCAN", "before_relaxation": {"source": "a calculated one from the Alexandria database", "space_group": "P-4m2", "cell": {"a": 4.566, "c": 11.476}, "sites": [["La", "2g", 0, 0.5, 0.2556], ["Pt", "1a", 0, 0, 0], ["Pt", "2g", 0, 0.5, 0.6273], ["In", "1b", 0.5, 0.5, 0], ["Sn", "1c", 0.5, 0.5, 0.5], ["Sn", "1d", 0, 0, 0.5], ["Sn", "2g", 0, 0.5, 0.8543]]}}, "values": {"formation_energy_eV_per_atom": -0.865, "energy_above_hull_meV_per_atom": 61, "cohesive_energy_eV_per_atom": 4.9, "band_gap_eV": 0.0, "states_at_fermi_level_per_eV_per_atom": 0.34, "unenhanced_sommerfeld_coefficient_mJ_per_K2_per_mol_of_atoms": 0.79, "density_g_per_cm3": 10.25, "volume_Å3_per_atom": 23.54, "magnetic_order": "none", "formation_energy_with_spin_orbit_eV_per_atom": -0.848, "band_gap_with_spin_orbit_eV": 0.0, "states_at_fermi_level_with_spin_orbit_per_eV_per_atom": 0.33, "dimensions_of_bonding": 3, "is_polar": false, "nearest_neighbours_Å": {"Pt–Sn": 2.6, "In–Sn": 2.81, "La–Sn": 3.46}, "neighbours": {"La": "8 Sn (4 at 3.46 and 4 at 3.58 Å), 6 Pt (4 at 3.50 and 2 at 3.69 Å) and 2 In at 3.69 Å", "Pt1": "4 Sn at 2.81 Å, 4 In at 3.23 Å and 4 La at 3.69 Å", "Pt2": "5 Sn (1 at 2.60 and 4 at 2.68 Å) and 4 La at 3.50 Å", "In": "4 Sn at 2.81 Å, 4 Pt at 3.23 Å and 4 La at 3.69 Å", "Sn1 and Sn2": "4 Pt at 2.68 Å, 4 Sn at 3.23 Å and 4 La at 3.58 Å [distorted cuboctahedron]", "Sn3": "3 Pt (1 at 2.60 and 2 at 2.81 Å), 2 In at 2.81 Å and 4 La at 3.46 Å"}, "lowest_mixture_of_other_formulas": [{"formula": "La3Pt4Sn6", "space_group": "P2_1/m", "share_of_atoms": 0.65, "formation_energy_eV_per_atom": -0.992, "structure_is_by_analogy": true}, {"formula": "LaPtSn2", "space_group": "Immm", "share_of_atoms": 0.2, "formation_energy_eV_per_atom": -0.95, "structure_is_from": "Alexandria"}, {"formula": "PtIn2", "space_group": "Fm-3m", "share_of_atoms": 0.15, "formation_energy_eV_per_atom": -0.608, "structure_is_from": "the Materials Project"}], "energy_above_that_mixture_meV_per_atom": 61}, "notes_on_the_results": {"notes": ["The formation energy is relative to double hcp La, fcc Pt, tetragonal In and grey Sn.", "No lower state came from starting with parallel or opposed spins."]}, "run_times": {"relaxation_and_ground_state": ["The learned potential PET-MAD, first guess at the structure, which DFT may not use (10 atoms): 16 s on 4 vCPUs (AMD EPYC).", "Our DFT code, r²SCAN single point, 9 runs: from 10 s (10 atoms, 128 k-points, light settings) to 55 s (20 atoms, 64 k-points, spin-polarised, light settings) on 4 vCPUs (AMD EPYC), summing to 4.1 min.", "Our DFT code, r²SCAN single point, 2 runs (20 atoms, 64 k-points, spin-polarised, light settings): 21 to 22 s each on 16 vCPUs (AMD EPYC).", "Our DFT code, r²SCAN relaxation (10 atoms, 192 k-points, 4 steps): 6 s on 16 vCPUs (AMD EPYC).", "Our DFT code, r²SCAN single point with band energies (10 atoms, 196 k-points, bands at 93 k-points): 12 s on 16 vCPUs (AMD EPYC).", "Our DFT code, r²SCAN single point with density of states (10 atoms, 147 k-points, 1,176-point k-mesh for the density of states): 13 s on 16 vCPUs (AMD EPYC).", "Our DFT code, r²SCAN+SOC single point with density of states (10 atoms, 147 k-points, 1,176-point k-mesh for the density of states): 41 s on 16 vCPUs (AMD EPYC).", "Together these used 48 vCPU-minutes."]}}